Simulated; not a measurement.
{"formula": "CuCoO3", "space_group": "R-3", "property": "refractive index and optical absorption", "method": {"name": "r²SCAN+U by independent particles, moved to HSE06's gap, without excitons, local fields, phonons or spin–orbit coupling", "program": "dft", "known_error": "In our test on pyrite, in which so large a shift was set by d levels, this method put the edge of absorption over 1 eV too high."}, "notes": ["The onsets share the error of HSE06's gap. In our tests on nine magnetic oxides of copper, HSE06's gap was always wider than the measured one, by 1.4 eV on average.", "Coordinates of k are in the reciprocal axes of the conventional cell.", "The remaining notes are on the crystal's structure and ground state.", "r²SCAN binds monovalent Cu in oxides too weakly against divalent Cu and the metal, by about 0.1 eV for each Cu atom in our test against measurement. So it makes Cu₂O unstable against CuO and Cu, though the real one is stable.", "r²SCAN+U can choose the wrong magnetic order, or give one to a crystal that really has none."], "caution": "Some of these results are doubtful; see the notes after them.", "values": {"refractive_index_at_long_wavelengths": 3.18, "electronic_permittivity": 10.1, "refractive_index_at_589_nm": 4.15, "refractive_index_at_589_nm_by_polarisation": {"across c": 4.08, "along c": 4.29}, "birefringence_at_long_wavelengths": 0.087, "birefringence_at_589_nm": 0.209, "abbe_number": null, "onset_of_direct_absorption_at_1_per_μm_eV": 2.31, "onset_above_band_gap_eV": 0.19, "onset_of_direct_absorption_at_10_per_μm_eV": 2.37, "direct_absorption_at_589_nm_per_μm": 0, "efficiency_of_an_ideal_solar_cell_0.5_μm_thick_by_direct_absorption_percent": 14.6}, "structure": {"cell": {"a": 4.849, "c": 13.228}, "sites": [["Cu", "6c", 0, 0, 0.1468], ["Co", "6c", 0, 0, 0.3441], ["O", "18f", 0.0096, 0.3091, 0.253]], "relaxed_in": "r²SCAN+U (U = 2.3 eV on Co)", "starting_structure": "a calculated one from the Open Quantum Materials Database"}, "ground_state": {"method": "r²SCAN+U", "program": "dft", "energy_above_hull_meV_per_atom": 40, "magnetic_order": "antiferromagnetic"}, "notes_on_the_results": {"notes": ["The shift to HSE06's gap, of 1.22 eV, is probably set by d or f levels. It would then be false for the other transitions, and this spectrum far from the real one.", "Every transition is moved up by 1.22 eV, which makes the least direct gap 2.31 eV, as in HSE06. The band gap in HSE06 is 2.13 eV, and without phonons nothing is absorbed between the two.", "The transition across r²SCAN+U's least direct gap, at a point near k = (0.47, −0.18, 0.09), is weak: its Kane energy 2|p|²/m is 0.06 eV, as a mean over polarisations (0.07 across c and 0.03 along c). No transition at that point up to 3.0 eV higher has a mean Kane energy of 1 eV. But absorption is strong just above that gap, so the transition across the least direct gap doesn't describe the edge.", "Up to 9 eV, the mean ε₂, smoothed by 0.1 eV, has peaks of 23 at 2.6 eV and 10 at 4.5 eV.", "The mean index rises by 1.5226 from 656 to 486 nm, for an Abbe number of 2.1, which doesn't count, since the crystal absorbs at or near those wavelengths.", "Sunlight (AM1.5G) offers 12.0 mA/cm² above the band gap of 2.13 eV, of which a film 500 nm thick on a mirror, with no reflection at its front, absorbs 8.7 by direct transitions. With only the radiative loss of a perfect absorber with that gap, a film's efficiency would be 14.6%. That is as uncertain as the absorption near the edge.", "The shift exceeds the gap that it corrects, so the strength of the absorption near the edge is uncertain. Where that absorption is strong, the index is uncertain too, even at long wavelengths. In a magnet one shift for all transitions is crude, and those within an ion's own shell, which colour many such crystals, are missing.", "If this gap lies between the filled and the empty d levels of Co, HSE06 may overstate it, since in pyrite it sets such levels over 1 eV farther apart than GW does (Zhang and Jiang, 2021, Front. Chem. 9, 747972). The onsets would then be too high, and the index too low.", "The remaining notes are on the crystal's structure and ground state.", "One compound that might be among its lowest competing phases, Cu₅Co₁₉O₃₂ (structure by analogy, space group R3m, with 56 atoms in its primitive cell), went uncalculated, so the energy above the hull may be too low.", "The crystal has moments on Cu, which has no U, and in our tests on such compounds the gap in r²SCAN+U was typically a third of HSE06's."]}, "run_times": {"this_property": ["HSE06 single point with band energies (10 atoms, 98 k-points, bands at 5 k-points, spin-polarised): 42 s on 16 vCPUs (AMD EPYC).", "r²SCAN+U single point with independent-particle optics (10 atoms, 432 k-points, 88 bands, k·p interpolation between the k-points, spin-polarised): 2.1 min on 4 vCPUs (AMD EPYC).", "r²SCAN+U single point with independent-particle optics (10 atoms, 432 k-points, 1 k-point for the optics, 23 empty bands, spin-polarised): 2.3 min on 4 vCPUs (AMD EPYC).", "Together these used 29 vCPU-minutes."]}}